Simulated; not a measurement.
{"formula": "GeF3", "space_group": "R-3", "property": "dielectric response", "method": {"name": "r²SCAN perturbation theory, at 0 K", "program": "dft", "known_error": "In our tests against measurements, in r²SCAN, electronic permittivities of main-group and closed-shell compounds were typically 4% too high (65 crystals), and static ones from 20 to 40 were 16% off (20, mostly measured at room temperature)."}, "notes": ["The indices and the reflectance, at normal incidence, hold well below the gap and above the vibrations, and the polarisability is by Clausius and Mossotti's relation. A single permittivity is a mean over directions, and the single index and the reflectance follow from the mean electronic permittivity. The principal indices are listed lowest first, and the birefringence is their spread.", "Tensors have x along a and y in the plane of a and b, and a Born tensor is that of the atom at its site's listed position, with a row for each direction of the field. An element's sites are numbered in the structure's order.", "The listed frequencies are harmonic, at Γ and transverse, with each degenerate set given once. Stability away from Γ wasn't calculated.", "The remaining notes are on the crystal's structure and ground state.", "The gap of a halide in r²SCAN is typically 25 to 35% too narrow, by our tests."], "values": {"static_permittivity": 24.1, "electronic_permittivity": 2.62, "ionic_permittivity": 21.5, "refractive_index": 1.62, "principal_refractive_indices": [1.608, 1.608, 1.636], "birefringence": 0.028, "reflectance_below_the_gap": 0.056, "electronic_polarisability_Å3_per_formula_unit": 4.54, "static_permittivity_tensor": [[19.9, 0, 0], [0, 19.9, 0], [0, 0, 32.4]], "electronic_permittivity_tensor": [[2.59, 0, 0], [0, 2.59, 0], [0, 0, 2.68]], "born_charges_e": [{"site": "Ge1", "mean": 4.2, "tensor": [[4.06, 0.75, 0], [-0.75, 4.06, 0], [0, 0, 4.48]]}, {"site": "Ge2", "mean": 3.32, "tensor": [[3.24, -0.26, 0], [0.26, 3.24, 0], [0, 0, 3.49]]}, {"site": "F", "mean": -1.25, "tensor": [[-0.72, -0.11, 0], [0.05, -1.71, -0.88], [-0.01, -0.86, -1.33]]}], "infrared_active_frequencies_cm-1": [93, 98, 179, 183, 316, 316, 526, 537], "permittivity_that_each_adds": [9.24, 10.3, 0.3, 0.17, 0.04, 0.49, 0.59, 0.32], "other_optical_frequencies_cm-1": [104, 173, 308, 313, 447, 616], "highest_polar_longitudinal_frequency_cm-1": 654}, "structure": {"cell": {"a": 5.156, "c": 14.161}, "sites": [["Ge", "3a", 0, 0, 0], ["Ge", "3b", 0, 0, 0.5], ["F", "18f", 0.0084, 0.2897, 0.0738]], "relaxed_in": "r²SCAN", "starting_structure": "a calculated one from the Open Quantum Materials Database"}, "ground_state": {"method": "r²SCAN", "program": "dft", "energy_above_hull_meV_per_atom": 14, "magnetic_order": "none"}, "notes_on_the_results": {"notes": ["Of the 21.5 that the ions add to the mean permittivity, 10.3 comes from the vibration at 98 cm⁻¹ (kinetic energy 73% Ge and 27% F) and 9.24 from that at 93 cm⁻¹ (63% Ge and 37% F). The polar vibrations' mean frequency, weighted by what each adds and taken over inverse squares, is 100 cm⁻¹.", "The lowest optical vibration's kinetic energy is 63% Ge and 37% F, and the highest one's 100% F.", "The structure's symmetry forbids piezoelectricity.", "The remaining notes are on the crystal's structure and ground state.", "The crystal's relaxation began in space group P-1 with 8 atoms in the primitive cell, and ended within 0.03 Å of the higher symmetry of space group R-3."]}, "run_times": {"this_property": ["r²SCAN DFPT Γ-point phonons, permittivity and Born charges with their ground state (8 atoms, 100 k-points, 144-point k-mesh for the field's response in a reduced basis, 384-point k-mesh for the sum of the electric susceptibility): 5.2 min on 16 vCPUs (Intel Xeon)."]}}